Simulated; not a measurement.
{"formula": "ZrPt6Zn5", "space_group": "Cmmm", "property": "orbital make-up of the electronic states", "method": {"name": "r²SCAN, with Löwdin's projections of the states", "program": "our DFT code", "known_error": "In our tests on 61 crystals, our DFT code and VASP agreed within 0.05 eV on a centre and 1 point on a share nine times in ten, but another choice of orbitals often changes a share by 10 to 60% of itself, and typically moves a centre by 0.1 eV, or by 0.3 for an early metal's d and 0.7 for a metal's p."}, "notes": ["Our DFT code projects the states on free atoms' orbitals, made orthogonal by Löwdin's method, and our own script averages over energy, so counts and shares are approximate.", "A shell's centre is the mean energy of the middle 80% of its filled states, over all its element's atoms, and its marks are the means around their 10% and 90% points. Its count includes its share of the bonds, so a formally empty shell has one too.", "In our tests against measurement (in arXiv:1505.05245 and arXiv:2007.11150), r²SCAN put the d states of Zn and Cd 1.6 to 3.2 eV too high.", "Energies are from the Fermi level, and states are counted down to −12 eV, or −17 for Zr 4d and Zn 3d. A shell may have gaps between its marks, so its centre is a mean and needn't be a level. Weight in a distant band can pull a mark far out, and the centre too.", "Densities of states are of both spins, and are converged to about 5%, except beside narrow peaks and in dips. Those at the Fermi level are averaged over about 0.1 eV, so beside a steep edge they take in its tail.", "These states are calculated without spin–orbit coupling, which would split Pt 5d."], "caution": "Some of these results are doubtful; see the notes after them.", "values": {"filled_shells": {"Zr 4d": {"electrons_per_atom": 3.1, "centre_eV": -3.82, "lower_mark_eV": -6.8, "upper_mark_eV": -0.7}, "Pt 5d": {"electrons_per_atom": 9.2, "centre_eV": -3.74, "lower_mark_eV": -6.2, "upper_mark_eV": -2.0}, "Zn 3d": {"electrons_per_atom": 10.0, "centre_eV": -7.62, "lower_mark_eV": -8.0, "upper_mark_eV": -6.6}}, "states_at_the_fermi_level_per_eV_per_atom": 0.2, "mean_states_per_eV_per_atom_in_ranges_from_the_fermi_level": {"−1.5 to 0 eV": 0.29, "−0.3 to 0 eV": 0.24, "0 to 0.3 eV": 0.22, "0 to 1.5 eV": 0.38}, "shares_at_the_fermi_level_percent": {"Pt 5d": 30, "Zr 4d": 19, "Zn 3d": 1, "the rest": 50}, "states_at_the_fermi_level_per_eV_per_atom_of_its_element": {"Zr 4d": 0.45, "Pt 5d": 0.12, "Zn 3d": 0.006}}, "structure": {"cell": {"a": 4.083, "b": 12.127, "c": 7.206}, "sites": [["Zr", "2a", 0, 0, 0], ["Pt", "4l", 0, 0.5, 0.2572], ["Pt", "8n", 0, 0.1687, 0.2577], ["Zn", "2d", 0, 0, 0.5], ["Zn", "4i", 0, 0.3264, 0], ["Zn", "4j", 0, 0.3366, 0.5]], "relaxed_in": "r²SCAN", "starting_structure": "a calculated one from the Alexandria database"}, "ground_state": {"method": "r²SCAN", "program": "our DFT code", "energy_above_hull_meV_per_atom": 18, "magnetic_order": "none"}, "notes_on_the_results": {"notes": ["Within 1.5 eV of the Fermi level the density of states, per eV and atom and averaged over about 0.1 eV, is highest (0.71) at +0.85 eV. Within 1.5 eV of the Fermi level it is lowest (0.20) at the Fermi level.", "The rest of the states lies in shells that aren't named, such as most elements' outer s, or in no orbital, as between the atoms. At the Fermi level it is so large that the named shells are a poor description. Most metals' empty p shells aren't projected on, so their neighbours' counts and shares take in part of that weight."]}, "run_times": {"this_property": ["Our DFT code, r²SCAN single point with density of states (12 atoms, 405 k-points, 2,601-point k-mesh for the density of states): 47 s on 16 vCPUs (AMD EPYC)."]}}